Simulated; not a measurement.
{"formula": "Sc12Cu5Sn", "space_group": "Immm", "property": "plasma frequency and Fermi velocity", "method": {"name": "r²SCAN", "program": "The DFT code and BoltzTraP2 26.3.1", "known_error": "In our tests on 28 metals, its plasma frequencies missed the measured ones by 13% in the median and were mostly too high, most of all in the magnets Fe and FeSn, at 1.7 and 2.6 times the measured."}, "notes": ["BoltzTraP2 interpolated the bands from 244 irreducible k-points. The sums over the Fermi surface are at 300 K, without spin–orbit coupling. The plasma frequency is Drude's, unscreened. All electrons are taken to have one mean free path λ, which isn't calculated. Correlations that make electrons heavier are left out.", "These are the figures of the magnetic order that is given, and can change much with that order."], "caution": "The crystal's structure or ground state is in some doubt; see the notes after the results.", "structure": {"cell": {"a": 8.874, "b": 8.925, "c": 9.344}, "sites": [["Sc", "8l", 0, 0.2933, 0.3182], ["Sc", "8m", 0.1998, 0, 0.2237], ["Sc", "8n", 0.1807, 0.2821, 0], ["Cu", "2a", 0, 0, 0], ["Cu", "4e", 0.3626, 0, 0], ["Cu", "4j", 0.5, 0, 0.3717], ["Sn", "2c", 0.5, 0.5, 0]], "relaxed_in": "r²SCAN", "starting_structure": "a calculated one from the Alexandria database"}, "values": {"plasma_frequency_eV": 1.29, "rms_fermi_velocity_1e5_m_per_s": 1.51, "resistivity_times_mean_free_path_1e-16_ohm_m2": 51.9, "lowest_plasma_frequency_eV": 1.03, "highest_plasma_frequency_eV": 1.45, "resistivity_times_mean_free_path_along_best_axis_1e-16_ohm_m2": 43.3, "resistivity_times_mean_free_path_along_worst_axis_1e-16_ohm_m2": 71.7, "spin_polarisation_of_current_percent": 2}, "ground_state": {"method": "r²SCAN", "program": "dft", "energy_above_hull_meV_per_atom": 27, "magnetic_order": "ferromagnetic", "kind_of_order_is_decided_in_this_method": false}, "notes_on_the_results": {"notes": ["The plasma frequency is 1.45 eV along c, 1.36 along a and 1.03 along b, with a root mean square of 1.29.", "The resistivity times λ is 43.3 × 10⁻¹⁶ Ω m² along c, 48.2 along a and 71.7 along b, with a harmonic mean of 51.9.", "The mean plasma frequency is 0.92 eV for the majority spin and 0.91 eV for the minority spin, which add in squares. In these sums the two spins have 0.27 and 0.31 states per eV and atom, with root-mean-square velocities of 1.58 and 1.44 × 10⁵ m/s. With one relaxation time, the current's spin polarisation is 2%, in favour of the majority spin.", "The remaining notes are on the crystal's structure and ground state.", "The magnetic order is undecided, since the lowest states are too close to rank with confidence. DFT often gives a metal weak moments that the real one lacks, so this one's may not be real."]}, "run_times": {"this_property": ["r²SCAN single point with band energies, 5 runs (18 atoms, 256 k-points, spin-polarised): from 61 s (bands at 38 k-points) to 3.0 min (bands at 320 k-points) on 16 vCPUs (AMD EPYC), summing to 10 min.", "BoltzTraP2, band interpolation and Boltzmann transport, 3 runs (18 atoms, 22 bands): from 5 s (38 irreducible k-points) to 9 s (244 irreducible k-points) on 4 vCPUs (AMD EPYC), summing to 20 s.", "Together these used 2.7 vCPU-hours."]}}